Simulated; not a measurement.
{"formula": "CsNa2Pb2Br7", "space_group": "I4/mmm", "property": "spin–orbit splittings at the band edges", "method": {"name": "r²SCAN with spin–orbit coupling", "program": "dft", "known_error": "In our tests on 11 semiconductors with no atom heavier than tellurium, r²SCAN's split-off energies were typically 5% under the measured ones (in Carrier and Wei, arXiv:cond-mat/0403409), while its gaps are usually too narrow, and its spin splittings have had only one test against measurement (Sakano et al., arXiv:1205.3005)."}, "notes": ["The bands, and so the gap, were made self-consistent with spin–orbit coupling, with no atom moved.", "The crystal has an inversion, which with time reversal keeps every level twofold, so no band's spins are split.", "Coordinates of k are in the reciprocal axes of the conventional cell.", "The remaining notes are on the crystal's structure and ground state.", "Without spin–orbit coupling, the gap in r²SCAN+rVV10 of a halide of Tl or Pb is typically about 10% too narrow.", "With spin–orbit coupling a gap in r²SCAN+rVV10 is usually too narrow, so it needn't be nearer the real one than the gap without."], "structure": {"cell": {"a": 5.938, "c": 23.34}, "sites": [["Cs", "2a", 0, 0, 0], ["Na", "4d", 0, 0.5, 0.25], ["Pb", "4e", 0, 0, 0.3749], ["Br", "2b", 0, 0, 0.5], ["Br", "4e", 0, 0, 0.2455], ["Br", "8g", 0, 0.5, 0.1207]], "relaxed_in": "r²SCAN+rVV10", "starting_structure": "a calculated one from the Alexandria database"}, "values": {"r²SCAN_gap_without_the_coupling_eV": 2.35, "r²SCAN_gap_with_the_coupling_eV": 1.37, "valence_top_at": "zone-boundary point k = (0.5, 0.5, 0)", "conduction_bottom_at": "zone-boundary point k = (0.5, 0.5, 0)", "valence_spin_splitting_meV": 0, "valence_spin_splitting_coefficient_α_eV_Å": 0, "conduction_spin_splitting_meV": 0, "conduction_spin_splitting_coefficient_α_eV_Å": 0}, "ground_state": {"method": "r²SCAN+rVV10", "program": "dft", "energy_above_hull_meV_per_atom": 42, "magnetic_order": "none"}, "notes_on_the_results": {"notes": ["Without the coupling, neither edge is a threefold level that lies clear of the other bands, so no split-off energy is given.", "The remaining notes are on the crystal's structure and ground state.", "The crystal's relaxation began in space group Imm2 with 12 atoms in the primitive cell, and ended within 0.03 Å of the higher symmetry of space group I4/mmm."]}, "run_times": {"this_property": ["r²SCAN single point, 2 runs (12 atoms): 11 s (25 k-points) and 13 s (100 k-points) on 4 vCPUs.", "r²SCAN single point with band energies (12 atoms, 25 k-points, bands at 60 k-points): 20 s on 16 vCPUs (Intel Xeon).", "r²SCAN single point with band energies, 2 runs (12 atoms, 25 k-points): 11 s (bands at 15 k-points) and 24 s (bands at 23 k-points) on 4 vCPUs.", "r²SCAN+SOC single point with band energies (12 atoms, 25 k-points, with a search for the band edges over many further k-points): 59 s on 16 vCPUs (Intel Xeon).", "Together these used 25 vCPU-minutes."]}}